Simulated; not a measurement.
{"series": "The Ga–Ta system: Hall coefficients", "what_changes": "the structure, and the share of Ta where the formulas differ", "about": "These values are gathered from the members' own records, and the series may have further members that aren't given here. A pair of members is compared in the methods that have both. The methods disagree on it if two put it in opposite orders, each by more than any stated margin, and it's otherwise too close to tell if one is within that margin. Signs are counted likewise. A percentage is null where the mean size is within the margin. Agreement between methods doesn't show that they're right.", "quantities": [{"quantity": "the mean weak-field Hall coefficient at 295 K, for equal mean free paths, in 1e-10 m³/C", "methods_and_checks": ["Plane-wave PAW DFT, on perfect crystals at zero pressure, some of which may really be disordered, or stable only at another pressure or temperature. The main method is r²SCAN. Every method takes the main one's 0 K lattice. The transport is semiclassical, and the scattering isn't calculated: all states are assumed to have equal paths. The mean is a third of the Hall tensor's trace, and is negative for electrons. Our Hall coefficients missed their lab check, which was fixed beforehand for equal paths. In 15 nonmagnetic compounds at room temperature, two of them silicides and none an aluminide, the main method's differed from the measured ones by a median 59%, with one sign wrong, and 5 of 14 elements' signs were wrong too. For equal times the compounds' differed by 57%, with no sign wrong. With the phonons' own scattering they differed by 39%, with no sign wrong, in the 14 that gave a value. Most of the measurements are of films or were read off figures, and three doubtful ones were left out. Other studies of three of our worst misses, which we looked for only afterwards, differ from those used by up to tenfold and lie nearer to ours, so these figures may overstate our errors up to twofold."], "members": [{"member": "TaGa3 (I4/mmm)", "note": "The mean Hall coefficient's sign depends on the scattering: r²SCAN's for equal paths is the opposite of that for the phonons' own scattering in r²SCAN and PBEsol, and so may be wrong. In r²SCAN its bands' parts of the mean Hall coefficient for equal paths nearly cancel, so unequal scattering could change even its sign.", "r²SCAN": -5.42, "PBEsol": -9.67, "LAK": -0.472, "HSE06": 0.122, "r²SCAN with spin–orbit coupling": -18.3}, {"member": "Ta6Ga5 (P6_3/mmc)", "note": "In HSE06 the program warned of a possible lower state, with a gap or unpaired spins, though true metals can get that warning too. None was searched for.", "r²SCAN": 7.04, "PBEsol": 7.12, "LAK": 6.57, "HSE06": 6.77, "r²SCAN with spin–orbit coupling": 6.07}, {"member": "Ta3Ga2 (P4/mbm)", "note": "In HSE06 the program warned of a possible lower state, with a gap or unpaired spins, though true metals can get that warning too. None was searched for. In r²SCAN its ρλ differs 2.3-fold between directions, so a polycrystal's Hall coefficient can lie far from this mean.", "r²SCAN": 2.3, "PBEsol": 2.52, "LAK": 2.56, "HSE06": 2.52, "r²SCAN with spin–orbit coupling": 2.54}, {"member": "Ta5Ga3 (I4/mcm)", "note": "In HSE06 the program warned of a possible lower state, with a gap or unpaired spins, though true metals can get that warning too. None was searched for. In r²SCAN its ρλ differs 2.4-fold between directions, so a polycrystal's Hall coefficient can lie far from this mean. In LAK the Hall tensor's terms change sharply with energy, which our row of energies may not resolve, so at 295 K it may be 10% off or more.", "r²SCAN": 4.83, "PBEsol": 2.79, "LAK": 6.0, "HSE06": 6.4, "r²SCAN with spin–orbit coupling": 4.54}], "agreement": {"margin": 0.05, "all methods": {"on_each_member's_sign": {"agree": 3, "disagree": 1}, "on_each_pair's_order": {"agree": 6, "disagree": 0}}, "PBEsol against r²SCAN": {"on_each_member's_sign": {"agree": 4, "disagree": 0}, "on_each_pair's_order": {"agree": 6, "disagree": 0}, "mean_difference": -1.5, "mean_absolute_difference_as_percent_of_the_mean_size": 33.6, "mean_absolute_difference_in_changes_between_members_as_percent_of_their_mean_size": 38.9}, "LAK against r²SCAN": {"on_each_member's_sign": {"agree": 4, "disagree": 0}, "on_each_pair's_order": {"agree": 6, "disagree": 0}, "mean_difference": 1.48, "mean_absolute_difference_as_percent_of_the_mean_size": 35.0, "mean_absolute_difference_in_changes_between_members_as_percent_of_their_mean_size": 43.0}, "HSE06 against r²SCAN": {"on_each_member's_sign": {"agree": 3, "disagree": 1}, "on_each_pair's_order": {"agree": 6, "disagree": 0}, "mean_difference": 1.77, "mean_absolute_difference_as_percent_of_the_mean_size": 38.8, "mean_absolute_difference_in_changes_between_members_as_percent_of_their_mean_size": 47.1}, "r²SCAN with spin–orbit coupling against r²SCAN": {"on_each_member's_sign": {"agree": 4, "disagree": 0}, "on_each_pair's_order": {"agree": 6, "disagree": 0}, "mean_difference": -3.48, "mean_absolute_difference_as_percent_of_the_mean_size": 73.4, "mean_absolute_difference_in_changes_between_members_as_percent_of_their_mean_size": 100.3}}}, {"quantity": "the mean weak-field Hall coefficient at 295 K, for equal relaxation times, in 1e-10 m³/C", "methods_and_checks": ["Plane-wave PAW DFT, on perfect crystals at zero pressure, some of which may really be disordered, or stable only at another pressure or temperature. The main method is r²SCAN. Every method takes the main one's 0 K lattice. The transport is semiclassical, and the scattering isn't calculated: all states are assumed to have equal times. The mean is a third of the Hall tensor's trace, and is negative for electrons. Our Hall coefficients missed their lab check, which was fixed beforehand for equal paths. In 15 nonmagnetic compounds at room temperature, two of them silicides and none an aluminide, the main method's differed from the measured ones by a median 59%, with one sign wrong, and 5 of 14 elements' signs were wrong too. For equal times the compounds' differed by 57%, with no sign wrong. With the phonons' own scattering they differed by 39%, with no sign wrong, in the 14 that gave a value. Most of the measurements are of films or were read off figures, and three doubtful ones were left out. Other studies of three of our worst misses, which we looked for only afterwards, differ from those used by up to tenfold and lie nearer to ours, so these figures may overstate our errors up to twofold."], "members": [{"member": "TaGa3 (I4/mmm)", "note": "The mean Hall coefficient's sign depends on the scattering: r²SCAN's for equal paths is the opposite of that for the phonons' own scattering in r²SCAN and PBEsol, and so may be wrong. In r²SCAN its bands' parts of the mean Hall coefficient for equal paths nearly cancel, so unequal scattering could change even its sign.", "r²SCAN": -3.42, "PBEsol": -10.0, "LAK": 2.98, "HSE06": -0.486, "r²SCAN with spin–orbit coupling": -5.71}, {"member": "Ta6Ga5 (P6_3/mmc)", "note": "In HSE06 the program warned of a possible lower state, with a gap or unpaired spins, though true metals can get that warning too. None was searched for.", "r²SCAN": 8.52, "PBEsol": 9.29, "LAK": 7.78, "HSE06": 8.44, "r²SCAN with spin–orbit coupling": 7.4}, {"member": "Ta3Ga2 (P4/mbm)", "note": "In HSE06 the program warned of a possible lower state, with a gap or unpaired spins, though true metals can get that warning too. None was searched for. In r²SCAN its ρλ differs 2.3-fold between directions, so a polycrystal's Hall coefficient can lie far from this mean.", "r²SCAN": 2.29, "PBEsol": 2.1, "LAK": 2.49, "HSE06": 2.66, "r²SCAN with spin–orbit coupling": 1.68}, {"member": "Ta5Ga3 (I4/mcm)", "note": "In HSE06 the program warned of a possible lower state, with a gap or unpaired spins, though true metals can get that warning too. None was searched for. In r²SCAN its ρλ differs 2.4-fold between directions, so a polycrystal's Hall coefficient can lie far from this mean. In LAK the Hall tensor's terms change sharply with energy, which our row of energies may not resolve, so at 295 K it may be 10% off or more.", "r²SCAN": 7.9, "PBEsol": 5.44, "LAK": 7.79, "HSE06": 9.0, "r²SCAN with spin–orbit coupling": 7.42}], "agreement": {"margin": 0.05, "all methods": {"on_each_member's_sign": {"agree": 3, "disagree": 1}, "on_each_pair's_order": {"agree": 4, "disagree": 2}}, "PBEsol against r²SCAN": {"on_each_member's_sign": {"agree": 4, "disagree": 0}, "on_each_pair's_order": {"agree": 6, "disagree": 0}, "mean_difference": -2.12, "mean_absolute_difference_as_percent_of_the_mean_size": 45.2, "mean_absolute_difference_in_changes_between_members_as_percent_of_their_mean_size": 58.7}, "LAK against r²SCAN": {"on_each_member's_sign": {"agree": 3, "disagree": 1}, "on_each_pair's_order": {"agree": 4, "disagree": 1, "too_close_to_tell": 1}, "mean_difference": 1.44, "mean_absolute_difference_as_percent_of_the_mean_size": 33.7, "mean_absolute_difference_in_changes_between_members_as_percent_of_their_mean_size": 52.4}, "HSE06 against r²SCAN": {"on_each_member's_sign": {"agree": 4, "disagree": 0}, "on_each_pair's_order": {"agree": 5, "disagree": 1}, "mean_difference": 1.08, "mean_absolute_difference_as_percent_of_the_mean_size": 20.3, "mean_absolute_difference_in_changes_between_members_as_percent_of_their_mean_size": 23.6}, "r²SCAN with spin–orbit coupling against r²SCAN": {"on_each_member's_sign": {"agree": 4, "disagree": 0}, "on_each_pair's_order": {"agree": 5, "disagree": 0, "too_close_to_tell": 1}, "mean_difference": -1.12, "mean_absolute_difference_as_percent_of_the_mean_size": 20.3, "mean_absolute_difference_in_changes_between_members_as_percent_of_their_mean_size": 14.3}}}, {"quantity": "the transverse magnetoresistance at 295 K, in 10 T and for a path of 10 nm, in %", "methods_and_checks": ["Plane-wave PAW DFT, on perfect crystals at zero pressure, some of which may really be disordered, or stable only at another pressure or temperature. The main method is r²SCAN. Every method takes the main one's 0 K lattice. The transport is semiclassical, and the scattering isn't calculated: all states are assumed to have equal paths. It's a mean over three axes at right angles, and has no lab check."], "members": [{"member": "TaGa3 (I4/mmm)", "r²SCAN": 3.8, "PBEsol": 4.4, "LAK": 3.4, "HSE06": 3.2, "r²SCAN with spin–orbit coupling": 3.5}, {"member": "Ta6Ga5 (P6_3/mmc)", "note": "In HSE06 the program warned of a possible lower state, with a gap or unpaired spins, though true metals can get that warning too. None was searched for.", "r²SCAN": 2.6, "PBEsol": 2.8, "LAK": 2.5, "HSE06": 2.4, "r²SCAN with spin–orbit coupling": 2.1}, {"member": "Ta3Ga2 (P4/mbm)", "note": "In HSE06 the program warned of a possible lower state, with a gap or unpaired spins, though true metals can get that warning too. None was searched for.", "r²SCAN": 1.3, "PBEsol": 1.3, "LAK": 1.2, "HSE06": 1.2, "r²SCAN with spin–orbit coupling": 1.0}, {"member": "Ta5Ga3 (I4/mcm)", "note": "In HSE06 the program warned of a possible lower state, with a gap or unpaired spins, though true metals can get that warning too. None was searched for.", "r²SCAN": 4.0, "PBEsol": 3.8, "LAK": 4.0, "HSE06": 4.2, "r²SCAN with spin–orbit coupling": 2.6}], "agreement": {"margin": 0.01, "all methods": {"on_each_member's_sign": {"agree": 4, "disagree": 0}, "on_each_pair's_order": {"agree": 5, "disagree": 1}}, "PBEsol against r²SCAN": {"on_each_member's_sign": {"agree": 4, "disagree": 0}, "on_each_pair's_order": {"agree": 5, "disagree": 1}, "mean_difference": 0.15, "mean_absolute_difference_as_percent_of_the_mean_size": 8.5, "mean_absolute_difference_in_changes_between_members_as_percent_of_their_mean_size": 28.0}, "LAK against r²SCAN": {"on_each_member's_sign": {"agree": 4, "disagree": 0}, "on_each_pair's_order": {"agree": 6, "disagree": 0}, "mean_difference": -0.15, "mean_absolute_difference_as_percent_of_the_mean_size": 5.1, "mean_absolute_difference_in_changes_between_members_as_percent_of_their_mean_size": 12.9}, "HSE06 against r²SCAN": {"on_each_member's_sign": {"agree": 4, "disagree": 0}, "on_each_pair's_order": {"agree": 6, "disagree": 0}, "mean_difference": -0.175, "mean_absolute_difference_as_percent_of_the_mean_size": 9.4, "mean_absolute_difference_in_changes_between_members_as_percent_of_their_mean_size": 26.9}, "r²SCAN with spin–orbit coupling against r²SCAN": {"on_each_member's_sign": {"agree": 4, "disagree": 0}, "on_each_pair's_order": {"agree": 5, "disagree": 1}, "mean_difference": -0.625, "mean_absolute_difference_as_percent_of_the_mean_size": 21.4, "mean_absolute_difference_in_changes_between_members_as_percent_of_their_mean_size": 37.6}}}]}